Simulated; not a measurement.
{"formula": "Tl2U3SbO12", "space_group": "C2/m", "property": "band gap", "method": {"name": "HSE06, without phonons or spin–orbit coupling", "program": "dft", "known_error": "We have no test on such magnets, and in our tests on four magnetic dioxides of actinides HSE06 missed the measured gap by 0.3 eV on average."}, "notes": ["Spin–orbit coupling, which is left out, may narrow this gap.", "In our tests on 202 insulators with thallium, it took 0.15 eV off the gap in the median, and up to 1.0.", "Coordinates of k are in the reciprocal axes of the conventional cell.", "The remaining notes are on the crystal's structure and ground state.", "The ground state's moments on uranium are the spins alone, without the orbital moments that spin–orbit coupling brings. The real moments on uranium, and their order, may be quite different, or they may vanish.", "r²SCAN+U can choose the wrong magnetic order, or give one to a crystal that really has none.", "With a U, an order of the f orbitals can distort a crystal far more than it really does."], "caution": "The crystal's structure or ground state is in some doubt; see the notes after the results.", "values": {"band_gap_eV": 2.91, "gap_type": "direct", "valence_top_at": "zone-boundary point k = (0, 0, 0.5)", "conduction_bottom_at": "zone-boundary point k = (0, 0, 0.5)", "least_direct_gap_eV": 2.91, "band_gap_with_spin_orbit_eV": null, "sizes_of_the_largest_moments_within_atomic_spheres_μB": {"U": 0.87}}, "structure": {"cell": {"a": 13.171, "b": 7.969, "c": 7.702, "beta": 123.42}, "sites": [["Tl", "4i", 0.3084, 0, 0.9672], ["U", "2a", 0, 0, 0], ["U", "4f", 0.25, 0.25, 0.5], ["Sb", "2c", 0, 0, 0.5], ["O", "4i", 0.0613, 0, 0.7993], ["O", "4i", 0.3119, 0, 0.569], ["O", "8j", 0.1234, 0.1741, 0.5633], ["O", "8j", 0.1319, 0.1929, 0.1905]], "relaxed_in": "r²SCAN+U (U = 1 eV on uranium)", "starting_structure": "a calculated one from the Alexandria database"}, "ground_state": {"method": "r²SCAN+U", "program": "dft", "energy_above_hull_meV_per_atom": 36, "band_gap_eV": 1.49, "band_gap_with_spin_orbit_eV": 1.16, "magnetic_order": "ferromagnetic", "kind_of_order_is_decided_in_this_method": false}, "notes_on_the_results": {"notes": ["Both edges belong to the majority spin.", "The valence bands are as high at Γ, to within 0.01 eV.", "HSE06 with spin–orbit coupling isn't set up here for magnets. The change that the coupling makes in r²SCAN+U would leave a gap of 2.58 eV, but what it does to this partly filled shell there needn't hold in HSE06.", "The remaining notes are on the crystal's structure and ground state.", "The crystal's relaxation moved far from the starting structure.", "The crystal's relaxation began in space group R-3m with 18 atoms in the primitive cell, and didn't keep that symmetry.", "The magnetic order is undecided, since the lowest states are too close to rank with confidence. The spins lie 7.7 Å or more apart and hardly couple, so they would be paramagnetic at all but the lowest temperatures."]}, "run_times": {"this_property": ["HSE06 single point with band energies, 2 runs (18 atoms, 3×3×3 k-mesh, bands at 5 k-points, spin-polarised): 4.5 to 7.8 min each on 16 vCPUs (Intel Xeon).", "PBEsol+U single point, 2 runs (18 atoms, 2×2×2 k-mesh, spin-polarised): 31 to 41 s each on 4 vCPUs (Intel Xeon).", "PBEsol+U search for the lowest filling of the orbitals (18 atoms, 2×2×2 k-mesh, spin-polarised, light settings): 3.7 min on 4 vCPUs (Intel Xeon).", "Together these used 3.6 vCPU-hours."]}}